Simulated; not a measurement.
{"formula": "Sr2MoO4", "space_group": "Immm", "property": "shifts of the vibrations at Γ with pressure", "method": {"name": "harmonic modes at Γ, from force constants by displacements in r²SCAN+U, in cells with 2% less and more volume, with the shape and atoms relaxed, in the same magnetic order", "program": "The DFT code, with our own scripts for the modes and their slopes", "known_error": "In our only test on a metal, Sb, the slope was nearly twice the measured one, while in 14 insulators without moments, half of 62 measured slopes, all under 10 cm⁻¹ per GPa, were met within 0.4."}, "notes": ["A Grüneisen parameter is −d ln ν/d ln V, and a slope is that times the frequency over the bulk modulus, both at zero pressure and 0 K.", "In our tests, two codes' Grüneisen parameters differed by up to 0.15 for lines above 170 cm⁻¹, and mostly by up to 0.4 for those from 90 to 150, and none under 90 was compared. For a line near 90 cm⁻¹ that pressure softens fast, they were −5.9 and −4.4.", "The magnetic order lowers the symmetry, and so splits some lines. Their means are given.", "The k-points can move a metal's low modes far: in our tests a denser mesh raised one by half in one metal, and made a large imaginary one real in another.", "Wavevectors q are in the reciprocal axes of the conventional cell.", "The remaining notes are on the crystal's structure and ground state.", "r²SCAN+U can choose the wrong magnetic order, or give one to a crystal that really has none.", "With a U, an order of the d orbitals can distort a crystal far more than it really does."], "caution": "Some of these results are doubtful; see the notes after them.", "structure": {"cell": {"a": 3.89, "b": 4.021, "c": 12.801}, "sites": [["Sr", "4i", 0, 0, 0.352], ["Mo", "2a", 0, 0, 0], ["O", "2b", 0, 0.5, 0.5], ["O", "2d", 0.5, 0, 0.5], ["O", "4i", 0, 0, 0.1632]], "relaxed_in": "r²SCAN+U (U = 2.7 eV on Mo)", "starting_structure": "a calculated one from the Materials Project"}, "values": {"highest_mode_slope_cm-1_per_GPa": 10.4, "highest_mode_gruneisen_parameter": 2.13, "least_gruneisen_parameter_of_modes_from_50_cm-1": 0.35, "modes": [{"frequency_cm-1": 98, "symmetry": "B2g", "allowed_in": "Raman", "gruneisen_parameter": 3.7, "slope_cm-1_per_GPa": 2.6, "kinetic_energy_and_motion": "Sr 97%"}, {"frequency_cm-1": 99, "symmetry": "B3g", "allowed_in": "Raman", "gruneisen_parameter": 3.8, "slope_cm-1_per_GPa": 2.7, "kinetic_energy_and_motion": "Sr 97%"}, {"frequency_cm-1": 116, "symmetry": "B3u", "allowed_in": "infrared", "gruneisen_parameter": 3.5, "slope_cm-1_per_GPa": 2.9, "kinetic_energy_and_motion": "Sr 46%, O 31%, Mo 23%"}, {"frequency_cm-1": 122, "symmetry": "B2u", "allowed_in": "infrared", "gruneisen_parameter": 3.5, "slope_cm-1_per_GPa": 3.0, "kinetic_energy_and_motion": "Sr 46%, O 29%, Mo 25%"}, {"frequency_cm-1": 187, "symmetry": "B1u", "allowed_in": "infrared", "gruneisen_parameter": 2.74, "slope_cm-1_per_GPa": 3.7, "kinetic_energy_and_motion": "Sr 46%, Mo 35%, O 19%"}, {"frequency_cm-1": 195, "symmetry": "Ag", "allowed_in": "Raman", "gruneisen_parameter": 1.16, "slope_cm-1_per_GPa": 1.6, "kinetic_energy_and_motion": "Sr 100%"}, {"frequency_cm-1": 209, "symmetry": "B3g", "allowed_in": "Raman", "gruneisen_parameter": 0.35, "slope_cm-1_per_GPa": 0.5, "kinetic_energy_and_motion": "O 97%"}, {"frequency_cm-1": 215, "symmetry": "B3u", "allowed_in": "infrared", "gruneisen_parameter": 1.13, "slope_cm-1_per_GPa": 1.8, "kinetic_energy_and_motion": "O 76%, Mo 22%"}, {"frequency_cm-1": 226, "symmetry": "B2g", "allowed_in": "Raman", "gruneisen_parameter": 0.39, "slope_cm-1_per_GPa": 0.6, "kinetic_energy_and_motion": "O 97%"}, {"frequency_cm-1": 243, "symmetry": "B2u", "allowed_in": "infrared", "gruneisen_parameter": 0.74, "slope_cm-1_per_GPa": 1.3, "kinetic_energy_and_motion": "O 83%, Mo 16%"}, {"frequency_cm-1": 325, "symmetry": "B1u", "allowed_in": "infrared", "gruneisen_parameter": 0.73, "slope_cm-1_per_GPa": 1.7, "kinetic_energy_and_motion": "O 99%"}, {"frequency_cm-1": 338, "symmetry": "B3u", "allowed_in": "infrared", "gruneisen_parameter": 0.96, "slope_cm-1_per_GPa": 2.3, "kinetic_energy_and_motion": "O 82%, Mo 18%"}, {"frequency_cm-1": 386, "symmetry": "B2u", "allowed_in": "infrared", "gruneisen_parameter": 0.95, "slope_cm-1_per_GPa": 2.6, "kinetic_energy_and_motion": "O 77%, Mo 23%"}, {"frequency_cm-1": 405, "symmetry": "B1u", "allowed_in": "infrared", "gruneisen_parameter": 1.0, "slope_cm-1_per_GPa": 2.9, "kinetic_energy_and_motion": "O 65%, Mo 35%; stretches Mo–O"}, {"frequency_cm-1": 468, "symmetry": "B1u", "allowed_in": "infrared", "gruneisen_parameter": 1.31, "slope_cm-1_per_GPa": 4.4, "kinetic_energy_and_motion": "O 99%"}, {"frequency_cm-1": 563, "symmetry": "Ag", "allowed_in": "Raman", "gruneisen_parameter": 0.79, "slope_cm-1_per_GPa": 3.2, "kinetic_energy_and_motion": "O 100%; stretches Mo–O"}, {"frequency_cm-1": 621, "symmetry": "B2u", "allowed_in": "infrared", "gruneisen_parameter": 2.54, "slope_cm-1_per_GPa": 11.4, "kinetic_energy_and_motion": "O 92%; stretches Mo–O"}, {"frequency_cm-1": 676, "symmetry": "B3u", "allowed_in": "infrared", "gruneisen_parameter": 2.13, "slope_cm-1_per_GPa": 10.4, "kinetic_energy_and_motion": "O 91%; stretches Mo–O"}], "bulk_modulus_GPa": 139, "percent_change_of_axes_for_1_percent_of_volume": {"a": 0.28, "b": 0.4, "c": 0.32}}, "ground_state": {"method": "r²SCAN+U", "program": "dft", "energy_above_hull_meV_per_atom": 6, "magnetic_order": "antiferromagnetic", "kind_of_order_is_decided_in_this_method": false}, "notes_on_the_results": {"notes": ["If it's really a metal, free electrons largely hide the infrared lines.", "In at least one of the cells the forces are far from proportional to the displacements, so these figures are rough.", "Its harmonic spectrum, by frozen waves, has a mode of 893i cm⁻¹ at q = (1/2, 1/2, 0), so the crystal may distort at 0 K, and all of this is for the undistorted structure. With a Hubbard U, so large an imaginary mode probably means that the electrons' calculated state is itself unstable, or nearly so, to an order of charges or orbitals that its cell or symmetry leaves out. It then doesn't show that the real crystal distorts. The numbers here are for that same state, and may be far off. r²SCAN can invent an imaginary mode in a magnetic metal: in our test it gave a stable ferromagnet (hcp Co) a large one, in two programs.", "The remaining notes are on the crystal's structure and ground state.", "The crystal's relaxation began in space group I4/mmm with 7 atoms in the primitive cell, and didn't keep that symmetry.", "The magnetic order is undecided, since the states that were compared may fill their orbitals differently.", "Against the structure on which the magnetic orders were first compared, the lowest one's relaxation strains the crystal by up to 1.7%.", "The crystal comes out as a metal with its U, which suits insulators: a U favours moments, and an order of charges or orbitals that would open a gap can be missed."]}, "run_times": {"this_property": ["r²SCAN+U relaxation in a fixed cell, 9 runs (14 atoms, 480 k-points, spin-polarised): from 27 s to 1.8 min (both of those: 4 steps) on 16 vCPUs (AMD EPYC), summing to 7.2 min.", "r²SCAN+U finite-difference Γ-point phonons with their ground state, 3 runs (14 atoms, 480 k-points, spin-polarised): 32 to 83 min each on 16 vCPUs (AMD EPYC), summing to 2.5 h.", "Together these used 42 vCPU-hours."]}}